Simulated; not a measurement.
{"formula": "Tl3Mo10O30", "space_group": "C2/m", "property": "electric field gradients and quadrupole couplings", "method": {"name": "r²SCAN+U (U = 2.7 eV on Mo)", "program": "dft", "known_error": "In our tests on 74 crystals, none a known magnet or with a U, 83 quadrupole couplings lay typically 10% from the measured ones, but small ones can be far off, and in four salts with nearly degenerate d orbitals Fe's Mössbauer splittings were mostly 1.6 to 3 times too large."}, "notes": ["The gradients are for atoms at rest. Vzz is the tensor's principal value of largest size. A coupling is the size of eQVzz/h, for the isotope's tabulated quadrupole moment Q (Stone, IAEA, INDC(NDS)-0833, 2021). A site's number counts its element's sites in the structure's order.", "Spin–orbit coupling is left out, which can move the gradients at and beside Tl. In our tests it moved some heavy elements' by next to nothing, and Bi's in Bi₂Se₃ by over half.", "We haven't compared a gradient at Tl1 and Tl2 with measurement, so the known error doesn't cover it.", "The gradients are those of the magnetic state, whose order, uneven filling of the orbitals or slight distortion can give a site a gradient or an asymmetry that the structure's symmetry forbids. Where it makes a site's atoms differ, the largest is given. An NQR line leaves out the hyperfine field of that order, which would split it.", "The remaining notes are on the crystal's structure and ground state.", "r²SCAN+U can choose the wrong magnetic order, or give one to a crystal that really has none."], "caution": "Some of these results are doubtful; see the notes after them.", "values": {"sites": {"Tl1": {"Vzz_1e21_V_per_m2": 6.23, "asymmetry": 0.9}, "Tl2": {"Vzz_1e21_V_per_m2": -7.44, "asymmetry": 0.11}, "Mo1": {"Vzz_1e21_V_per_m2": 5.18, "asymmetry": 0.83, "isotope": "95Mo", "quadrupole_coupling_size_MHz": 2.76, "highest_NQR_line_MHz": 0.749}, "Mo2": {"Vzz_1e21_V_per_m2": -11.4, "asymmetry": 0.9, "isotope": "95Mo", "quadrupole_coupling_size_MHz": 6.06, "highest_NQR_line_MHz": 1.63}, "Mo3": {"Vzz_1e21_V_per_m2": 15.0, "asymmetry": 0.13, "isotope": "95Mo", "quadrupole_coupling_size_MHz": 7.98, "highest_NQR_line_MHz": 2.39}, "O1": {"Vzz_1e21_V_per_m2": 4.05, "asymmetry": 0.42, "Vzz_axis": "at 14° to its shortest bond (to Mo)", "isotope": "17O", "quadrupole_coupling_size_MHz": 2.51, "highest_NQR_line_MHz": 0.729}, "O2": {"Vzz_1e21_V_per_m2": -5.39, "asymmetry": 0.06, "Vzz_axis": "at 79° to its shortest bond (to Mo)", "isotope": "17O", "quadrupole_coupling_size_MHz": 3.34, "highest_NQR_line_MHz": 1.0}, "O3": {"Vzz_1e21_V_per_m2": 4.9, "asymmetry": 0.4, "Vzz_axis": "along b (towards a neighbouring Mo)", "isotope": "17O", "quadrupole_coupling_size_MHz": 3.03, "highest_NQR_line_MHz": 0.884}, "O4": {"Vzz_1e21_V_per_m2": 4.19, "asymmetry": 0.23, "Vzz_axis": "along b", "isotope": "17O", "quadrupole_coupling_size_MHz": 2.6, "highest_NQR_line_MHz": 0.771}, "O5": {"Vzz_1e21_V_per_m2": 3.33, "asymmetry": 0.62, "Vzz_axis": "along b", "isotope": "17O", "quadrupole_coupling_size_MHz": 2.06, "highest_NQR_line_MHz": 0.581}, "O6": {"Vzz_1e21_V_per_m2": 5.52, "asymmetry": 0.64, "Vzz_axis": "along b", "isotope": "17O", "quadrupole_coupling_size_MHz": 3.42, "highest_NQR_line_MHz": 0.959}, "O7": {"Vzz_1e21_V_per_m2": 4.94, "asymmetry": 0.91, "Vzz_axis": "along b (towards a neighbouring Mo)", "isotope": "17O", "quadrupole_coupling_size_MHz": 3.06, "highest_NQR_line_MHz": 0.821}, "O8": {"Vzz_1e21_V_per_m2": 5.12, "asymmetry": 0.17, "Vzz_axis": "at 14° to its shortest bond (to Mo)", "isotope": "17O", "quadrupole_coupling_size_MHz": 3.17, "highest_NQR_line_MHz": 0.946}, "O9": {"Vzz_1e21_V_per_m2": -1.93, "asymmetry": 0.43, "Vzz_axis": "towards a neighbouring Mo", "isotope": "17O", "quadrupole_coupling_size_MHz": 1.19, "highest_NQR_line_MHz": 0.347}, "O10": {"Vzz_1e21_V_per_m2": -2.25, "asymmetry": 0.89, "Vzz_axis": "towards a neighbouring Mo", "isotope": "17O", "quadrupole_coupling_size_MHz": 1.39, "highest_NQR_line_MHz": 0.375}, "O11": {"Vzz_1e21_V_per_m2": -3.36, "asymmetry": 0.83, "Vzz_axis": "at 80° to its shortest bond (to Mo)", "isotope": "17O", "quadrupole_coupling_size_MHz": 2.08, "highest_NQR_line_MHz": 0.565}}}, "structure": {"cell": {"a": 18.755, "b": 7.549, "c": 10.188, "beta": 119.52}, "sites": [["Tl", "2a", 0, 0, 0], ["Tl", "4i", 0.3121, 0, 0.7646], ["Mo", "4i", 0.2757, 0, 0.3281], ["Mo", "8j", 0.0773, 0.2435, 0.4571], ["Mo", "8j", 0.1393, 0.2509, 0.8446], ["O", "4e", 0.25, 0.25, 0], ["O", "4i", 0.0767, 0, 0.4907], ["O", "4i", 0.1419, 0, 0.8268], ["O", "4i", 0.1843, 0, 0.1645], ["O", "4i", 0.2509, 0, 0.4695], ["O", "4i", 0.3429, 0, 0.1904], ["O", "4i", 0.4107, 0, 0.5079], ["O", "8j", 0.0399, 0.2578, 0.6448], ["O", "8j", 0.0904, 0.28, 0.9438], ["O", "8j", 0.0968, 0.238, 0.3119], ["O", "8j", 0.1846, 0.2583, 0.6577]], "relaxed_in": "r²SCAN+U (U = 2.7 eV on Mo)", "starting_structure": "a calculated one from the Materials Project"}, "ground_state": {"method": "r²SCAN+U", "program": "dft", "energy_above_hull_meV_per_atom": 16, "magnetic_order": "ferromagnetic", "kind_of_order_is_decided_in_this_method": false}, "notes_on_the_results": {"notes": ["By Löwdin's projections, O2's p orbital along the axis of Vzz holds 1.70 electrons, and the two across it 1.56 each on average; O6's p orbital along the axis of Vzz holds 1.56 electrons, and the two across it 1.70 each on average; O8's p orbital along the axis of Vzz holds 1.56 electrons, and the two across it 1.69 each on average. These counts move charge from anions to cations, so they compare only between sites with like neighbours, and to about 0.03 electron. In our tests an imbalance of under 0.2 electron followed the gradient poorly.", "At Tl1, Tl2, Mo1, Mo2 and Mo3, a coarser mesh of k-points may change the gradient by up to a quarter, or by 0.04 × 10²¹ V/m² where it is small.", "Where the asymmetry is near 1, Vzz's sign and axis say little.", "The remaining notes are on the crystal's structure and ground state.", "The magnetic order is undecided, since the lowest states are too close to rank with confidence.", "The electrons with a U may settle in several states, and this is the lowest that a search found in this cell.", "The crystal comes out as a metal with its U, which suits insulators: a U favours moments, and an order of charges or orbitals that would open a gap can be missed."]}, "run_times": {"this_property": ["r²SCAN+U single point with electric field gradients, 2 runs (43 atoms, spin-polarised): 97 s (96 k-points) and 3.1 min (200 k-points) on 16 vCPUs (AMD EPYC).", "r²SCAN+U single point (43 atoms, 200 k-points, spin-polarised): 4.5 min on 16 vCPUs (AMD EPYC).", "Together these used 2.5 vCPU-hours."]}}